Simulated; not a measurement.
{"formula": "Pt2In2Ga", "space_group": "Immm", "property": "plasma frequency and Fermi velocity", "method": {"name": "r²SCAN", "program": "The DFT code and BoltzTraP2 26.3.1", "known_error": "In our tests on 28 metals, its plasma frequencies missed the measured ones by 13% in the median and were mostly too high, most of all in the magnets Fe and FeSn, at 1.7 and 2.6 times the measured."}, "notes": ["BoltzTraP2 interpolated the bands from 2325 irreducible k-points. The sums over the Fermi surface are at 300 K, without spin–orbit coupling. The plasma frequency is Drude's, unscreened. All electrons are taken to have one mean free path λ, which isn't calculated. Correlations that make electrons heavier are left out."], "structure": {"cell": {"a": 4.129, "b": 5.499, "c": 8.222}, "sites": [["Pt", "4g", 0, 0.2549, 0], ["In", "4i", 0, 0, 0.3065], ["Ga", "2b", 0, 0.5, 0.5]], "relaxed_in": "r²SCAN", "starting_structure": "a calculated one from the Alexandria database"}, "values": {"plasma_frequency_eV": 6.71, "rms_fermi_velocity_1e5_m_per_s": 10.8, "resistivity_times_mean_free_path_1e-16_ohm_m2": 12.3, "lowest_plasma_frequency_eV": 5.39, "highest_plasma_frequency_eV": 8.21, "resistivity_times_mean_free_path_along_best_axis_1e-16_ohm_m2": 8.66, "resistivity_times_mean_free_path_along_worst_axis_1e-16_ohm_m2": 18.7}, "ground_state": {"method": "r²SCAN", "program": "dft", "energy_above_hull_meV_per_atom": 95, "magnetic_order": "none"}, "notes_on_the_results": {"notes": ["The plasma frequency is 8.21 eV along a, 6.21 along c and 5.39 along b, with a root mean square of 6.71. On their own k-mesh, these sums have 0.28 states per eV and atom at the Fermi level.", "The resistivity times λ is 8.66 × 10⁻¹⁶ Ω m² along a, 13.5 along c and 18.7 along b, with a harmonic mean of 12.3."]}, "run_times": {"this_property": ["r²SCAN single point with band energies, 5 runs (5 atoms, 576 k-points): from 20 s to 36 s (both of those: bands at 320 k-points) on 4 vCPUs (Intel Xeon), summing to 2.3 min.", "r²SCAN single point with band energies, 2 runs (5 atoms, 576 k-points): 14 s (bands at 1,024 k-points) and 17 s (bands at 2,325 k-points) on 16 vCPUs (Intel Xeon).", "BoltzTraP2, band interpolation and Boltzmann transport, 4 runs (5 atoms, 3 bands): from 8 s (331 irreducible k-points) to 39 s (2,325 irreducible k-points) on 4 vCPUs (AMD EPYC), summing to 74 s.", "Together these used 22 vCPU-minutes."]}}